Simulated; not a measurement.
{"formula": "Mg4RhIrSi2", "space_group": "P-6m2", "property": "Bader charges", "method": {"name": "r²SCAN, with Bader's analysis of the density", "program": "our DFT code", "known_error": "In our tests on over 100 crystals, our DFT code's and VASP's mean charges of an element differed by 0.01 e in the median, and by about 0.3 e at most, in perchlorates, where our DFT code's match a calculation with all the electrons."}, "notes": ["Sites are numbered by element in the order of the structure's list, and are given only where an element's atoms differ by 0.05 e or more.", "A Bader charge is not an oxidation state: in a salt it's usually smaller, and in an alloy it also counts how the atoms share the space.", "Our own script averages the atoms' charges, and gives any maximum of the density on a bond between two like atoms of a non-metal or metalloid to those atoms.", "Electrons between the atoms, as in an electride, count as an atom's unless the density has a maximum there.", "The values leave out spin–orbit coupling."], "structure": {"cell": {"a": 4.169, "c": 8.843}, "sites": [["Mg", "2g", 0, 0, 0.3352], ["Mg", "2h", "1/3", "2/3", 0.1657], ["Rh", "1a", 0, 0, 0], ["Ir", "1d", "1/3", "2/3", 0.5], ["Si", "1e", "2/3", "1/3", 0], ["Si", "1f", "2/3", "1/3", 0.5]], "relaxed_in": "r²SCAN", "starting_structure": "a calculated one from the Open Quantum Materials Database"}, "values": {"mean_charges_e": {"Mg": 1.55, "Rh": -2.77, "Ir": -3.45, "Si": 0.01}, "charges_of_unlike_sites_e": {"Si1": -0.3, "Si2": 0.31}, "mean_basin_volumes_Å3": {"Mg": 6.2, "Rh": 33.2, "Ir": 37.0, "Si": 18.9}}, "ground_state": {"method": "r²SCAN", "program": "our DFT code", "energy_above_hull_meV_per_atom": 1, "magnetic_order": "none"}, "run_times": {"this_property": ["Our DFT code, r²SCAN single point with Bader charges (8 atoms, 864 k-points): 23 s on 4 vCPUs (AMD EPYC)."]}}